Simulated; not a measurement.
{"formula": "RuO4", "space_group": "C2/c", "property": "Mössbauer parameters", "of": {"nucleus": "99Ru"}, "method": {"name": "r²SCAN+rVV10", "program": "dft", "known_error": "In our tests its isomer shifts missed 11 measured ones by 0.06 mm/s on average, of a range of 1.9."}, "notes": ["The parameters are for atoms at rest. Velocities are for the γ ray of 89.4 keV. The coupling is eQVzz, for the excited level's tabulated quadrupole moment Q of +231 mb (Stone, IAEA, INDC(NDS)-0833, 2021).", "The isomer shift is against Ru metal, from the density at the nucleus by a straight line that is fitted to the measured shifts of 11 sites. Four of those are complex ions, which we calculated in salts of our own choice. We haven't compared this nucleus's calculated couplings with measured ones.", "The line was fitted to shifts from −0.84 to +1.06 mm/s, so one outside that range may be further off.", "The remaining notes are on the crystal's structure and ground state.", "In a crystal of molecules, the gap in r²SCAN+rVV10 was typically 35 to 45% narrower than by G₀W₀ in our tests."], "structure": {"cell": {"a": 9.104, "b": 4.285, "c": 8.239, "beta": 116.61}, "sites": [["Ru", "4e", 0, 0.2444, 0.25], ["O", "8f", 0.1188, 0.0171, 0.4272], ["O", "8f", 0.1197, 0.4715, 0.1918]], "relaxed_in": "r²SCAN+rVV10", "starting_structure": "a calculated one from the Materials Project"}, "values": {"sites": {"Ru": {"isomer_shift_mm_per_s": 1.07, "quadrupole_coupling_mm_per_s": -0.02, "Vzz_1e21_V_per_m2": -0.25, "asymmetry": 0.67, "Vzz_axis": "at 44° to its shortest bond (to O)"}}}, "ground_state": {"method": "r²SCAN+rVV10", "program": "dft", "energy_above_hull_meV_per_atom": 89, "magnetic_order": "none"}, "notes_on_the_results": {"notes": ["By Löwdin's projections, Ru's d orbitals hold 5.77 electrons, and dxy + dx²−y² − (dxz + dyz)/2 − dz² is 0.00, with z along the axis of Vzz. These counts move charge from anions to cations, so they compare only between sites with like neighbours, and to about 0.03 electron. A positive imbalance makes Vzz more positive, but uneven p orbitals, which aren't counted, often outweigh it."]}, "run_times": {"this_property": ["r²SCAN+rVV10 single point with electric field gradients (10 atoms, 288 k-points): 15 s on 16 vCPUs (Intel Xeon).", "r²SCAN+rVV10 single point (10 atoms, 288 k-points): 9 s on 16 vCPUs (Intel Xeon).", "Together these used 6.4 vCPU-minutes."]}}